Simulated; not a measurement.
{"material": "amorphous SiO₂/largely crystalline HfO₂ with an oxide layer of 75% Nb and 25% Te", "family": "dipole layers between amorphous silica and largely crystalline hafnia", "design": {"dopant": "Te", "codopant": "Nb", "share": 75}, "added_cations_1e14_per_cm2": {"Nb": 5.44, "Te": 1.81}, "method": "Learned potentials made this structure. NEP89 quenched the two films, and PET-MAD relaxed them, and then, with every mass set to 25 u, melted the middle of the stack at 5000 K, held it at 3200 K for 4.5 ps, cooled it to 1400 K in 9 ps and then to 100 K, and relaxed it. r²SCAN at 500 eV (PAW, Γ point, dipole correction) then relaxed it for up to 12 steps, towards 0.12 eV/Å. Atoms tagged 0 stayed where the potentials put them, and those tagged 2 moved as one body. The undoped stacks' and crystalline oxides' values were calculated beforehand in the DFT code, with the same PAW files. A threshold shift is the vacuum step of a blank, which is the same stack with a layer of HfO₂, less this stack's.", "check_against_measurements": "This method missed its check: for six elements, differences between mean shifts were 0.32 V off, where 0.25 was allowed and predicting no change gives 0.44. That supports a large change's direction, and not its size. The other quantities are unchecked. No measured shift was compared for Nb. No measured shift was compared for Te.", "limits": "There is no silicon channel, gate metal or fixed charge, and the layer was put at the interface by hand. The potentials have no explicit long-range electrostatics. PET-MAD's energies favour large dipoles more than r²SCAN's do, so it probably exaggerates differences between layers. The slab's free faces can set its gap. The melt's height is fixed by an assumed volume for each oxide, which the added thickness mostly repeats.", "note": "This is one small glass. Its step scatters from glass to glass by 0.6 to 1.2 V, depending on the layer, so only the mean of many is a prediction. A state's shares are as the DFT code divides it among the atoms, and another division would give other shares.", "zero_of_the_shifts": "The blank only adds HfO₂ to HfO₂, which should shift nothing, yet its vacuum step lies 0.26 ± 0.05 V from that of the stack with no layer, for an unknown cause. So the zero of these shifts is unsure by about that much, and those from the blank were mostly more negative than the measured ones.", "threshold_shift_of_all_cells_V": {"mean": -0.487, "standard_error": 0.064, "cells": 126, "mean_from_the_stack_with_no_layer": -0.21}, "r2SCAN": {"vacuum_step_hafnia_less_silica_eV": -0.106, "slab_gap_eV": 2.506, "highest_filled_state_shares": {"Si": 0.0, "O": 0.95, "Hf": 0.05, "Nb": 0.0, "Te": 0.0}, "lowest_empty_state_shares": {"Si": 0.04, "O": 0.45, "Hf": 0.0, "Nb": 0.05, "Te": 0.45}, "threshold_shift_V": -1.976, "largest_force_left_eV_per_angstrom": 0.112, "dopants": {"Nb": {"effective_coordination_number": 4.63, "oxygen_bond_angstrom": 1.924, "share_of_its_oxygens_on_Si": 0.08, "share_of_its_oxygens_on_Hf": 0.75}, "Te": {"effective_coordination_number": 3.43, "oxygen_bond_angstrom": 1.935, "share_of_its_oxygens_on_Si": 0.57, "share_of_its_oxygens_on_Hf": 0.43}}, "Si_O_Si_bridges": 42, "oxygens_on_one_Si": 12, "O_O_bonds": 0}, "structure_from_the_learned_potentials": {"cell_angstrom": [10.5, 10.5, 30.0], "elements": "Si Si Si O O Si O Si O O O O O Si O Si O Si O O O Si O O Si O O O O O Si Si Si O Si Si O Si O O O O Si O Si O O O O O Si Si O O O Si Si O O O Si O O Si O O O O O O O O Hf O O O Hf O O O O O O O O O O O Hf Hf O O O O Hf O Hf Hf Hf Hf Hf O O O O Hf O Hf O Hf Hf O O O O Hf O O Hf O Hf Hf Hf O O Hf Hf O Hf Hf O O O O Hf O O O O O O O O O Nb O O O Nb O Nb O O Te O Nb O O Nb O O O O O O Nb O O Te O O", "tags": "100000100111101010100010000011111100110000011010001111111110111101101000122212212212222111111221112121211212122211211122211221112212212111221221111111111111111111111111111", "positions_angstrom": [[3.63, 4.582, 11.208], [4.351, 6.326, 8.932], [2.448, 8.462, 8.083], [2.838, 4.144, 6.243], [7.627, 9.33, 5.385], [5.653, 1.527, 7.832], [5.107, 0.818, 9.191], [7.677, 0.293, 6.079], [6.146, 0.677, 6.513], [7.915, 3.817, 10.985], [6.199, 6.892, 16.233], [4.052, 6.012, 10.521], [2.891, 9.314, 12.594], [7.079, 5.138, 6.185], [7.251, 1.168, 13.956], [1.261, 4.443, 6.492], [2.317, 4.12, 10.418], [0.442, 7.311, 6.433], [4.664, 9.16, 10.679], [1.574, 8.473, 6.699], [0.241, 3.421, 5.691], [9.214, 2.897, 6.008], [9.018, 5.757, 12.419], [8.537, 1.519, 5.349], [8.112, 7.9, 6.015], [5.745, 7.101, 8.773], [7.882, 7.853, 7.636], [10.353, 6.924, 7.884], [10.423, 3.453, 10.422], [0.584, 10.22, 11.604], [0.162, 7.396, 9.43], [9.862, 9.174, 11.683], [9.177, 7.005, 13.476], [0.475, 6.0, 10.182], [7.291, 6.694, 8.625], [4.309, 4.074, 6.921], [8.3, 4.25, 16.919], [8.698, 0.729, 13.24], [3.362, 9.729, 8.431], [4.557, 2.524, 7.233], [8.149, 4.062, 5.624], [8.451, 0.153, 7.497], [8.473, 1.536, 8.366], [9.65, 8.353, 10.286], [3.975, 10.333, 9.775], [7.405, 5.312, 7.777], [1.477, 8.336, 9.366], [3.285, 7.091, 7.997], [7.002, 2.208, 8.435], [9.685, 7.836, 5.581], [4.488, 9.296, 12.306], [7.776, 5.399, 11.413], [7.901, 6.345, 10.08], [4.658, 3.287, 11.013], [6.397, 5.628, 12.212], [9.124, 2.702, 10.945], [2.078, 0.127, 12.047], [8.898, 1.449, 9.923], [5.069, 2.858, 13.688], [4.376, 4.826, 8.356], [3.952, 4.012, 14.195], [4.992, 0.39, 12.535], [4.844, 5.104, 15.002], [0.92, 4.504, 9.729], [0.984, 4.418, 8.112], [2.863, 0.606, 10.672], [2.164, 1.2, 13.229], [9.368, 2.627, 7.606], [9.172, 2.079, 12.439], [7.318, 6.586, 5.451], [1.026, 5.926, 5.855], [5.529, 4.662, 5.996], [0.8, 9.943, 20.154], [3.82, 6.457, 22.829], [6.307, 1.211, 24.588], [3.82, 9.957, 22.831], [6.101, 2.984, 20.493], [6.349, 6.458, 22.631], [1.102, 6.453, 22.652], [8.18, 6.397, 20.355], [6.306, 4.709, 24.586], [3.508, 1.204, 24.649], [0.348, 2.908, 18.614], [8.747, 8.205, 24.651], [1.062, 4.704, 24.608], [6.307, 8.214, 24.581], [9.076, 2.95, 22.837], [5.284, 1.141, 20.958], [6.277, 9.89, 20.401], [2.6, 1.044, 15.184], [5.398, 8.203, 21.072], [4.584, 2.777, 19.146], [7.394, 5.03, 14.765], [6.349, 9.964, 22.627], [2.359, 6.455, 24.232], [5.162, 10.363, 18.714], [0.961, 2.981, 20.56], [6.319, 4.706, 16.657], [10.194, 1.202, 23.132], [10.275, 0.047, 16.288], [7.6, 9.956, 24.216], [6.683, 8.169, 18.928], [1.103, 9.956, 22.651], [7.798, 2.901, 19.654], [10.29, 1.24, 20.865], [2.358, 2.953, 24.231], [2.684, 3.944, 20.479], [10.191, 4.702, 23.134], [2.669, 9.413, 19.442], [7.6, 6.455, 24.218], [2.358, 9.955, 24.232], [9.076, 9.953, 22.835], [0.654, 8.079, 18.682], [1.978, 6.077, 19.343], [6.351, 2.954, 22.629], [8.984, 1.485, 18.871], [9.677, 8.59, 16.394], [0.784, 1.91, 15.912], [7.599, 2.952, 24.218], [3.507, 8.205, 24.648], [4.938, 4.707, 23.112], [6.108, 6.587, 13.966], [6.276, 6.534, 20.297], [1.104, 2.949, 22.65], [3.822, 2.956, 22.833], [10.148, 6.506, 20.092], [1.541, 3.348, 17.03], [4.245, 6.826, 19.2], [4.937, 8.208, 23.11], [4.939, 1.207, 23.112], [0.374, 4.797, 16.322], [1.063, 8.206, 24.609], [8.746, 4.702, 24.65], [10.392, 4.67, 20.966], [10.192, 8.205, 23.134], [6.678, 9.753, 16.365], [10.341, 8.331, 21.01], [5.905, 5.09, 18.581], [1.063, 1.206, 24.609], [8.749, 1.201, 24.65], [3.206, 4.414, 17.588], [9.077, 6.454, 22.839], [3.506, 4.706, 24.647], [8.451, 1.155, 16.946], [2.601, 7.728, 18.45], [0.031, 0.148, 18.419], [7.982, 0.074, 19.823], [1.628, 9.994, 15.765], [5.806, 8.402, 17.301], [5.148, 8.188, 13.229], [3.697, 4.916, 19.282], [2.897, 1.525, 17.438], [8.543, 10.048, 12.112], [5.736, 2.106, 12.102], [4.677, 0.686, 15.365], [0.036, 7.034, 16.837], [9.63, 0.259, 14.41], [6.068, 2.704, 16.497], [3.701, 1.071, 19.027], [9.783, 6.325, 14.866], [10.193, 8.08, 12.847], [9.608, 6.202, 18.166], [2.884, 3.248, 15.118], [3.416, 4.734, 12.82], [5.212, 4.788, 20.95], [6.428, 1.055, 15.737], [2.27, 1.226, 20.249], [1.906, 7.092, 16.732], [9.204, 4.368, 15.27], [7.76, 7.646, 13.806], [3.984, 8.491, 17.184]]}, "structure_after_r2SCAN": {"cell_angstrom": [10.5, 10.5, 30.0], "elements": "Si Si Si O O Si O Si O O O O O Si O Si O Si O O O Si O O Si O O O O O Si Si Si O Si Si O Si O O O O Si O Si O O O O O Si Si O O O Si Si O O O Si O O Si O O O O O O O O Hf O O O Hf O O O O O O O O O O O Hf Hf O O O O Hf O Hf Hf Hf Hf Hf O O O O Hf O Hf O Hf Hf O O O O Hf O O Hf O Hf Hf Hf O O Hf Hf O Hf Hf O O O O Hf O O O O O O O O O Nb O O O Nb O Nb O O Te O Nb O O Nb O O O O O O Nb O O Te O O", "tags": "100000100111101010100010000011111100110000011010001111111110111101101000122212212212222111111221112121211212122211211122211221112212212111221221111111111111111111111111111", "positions_angstrom": [[3.684, 4.57, 11.17], [4.351, 6.326, 8.932], [2.448, 8.462, 8.083], [2.838, 4.144, 6.243], [7.627, 9.33, 5.385], [5.653, 1.527, 7.832], [5.136, 0.801, 9.178], [7.677, 0.293, 6.079], [6.146, 0.677, 6.513], [7.963, 3.856, 10.953], [6.338, 6.995, 16.099], [4.065, 6.023, 10.51], [2.899, 9.373, 12.554], [7.079, 5.138, 6.185], [7.345, 1.238, 13.854], [1.261, 4.443, 6.492], [2.352, 4.126, 10.401], [0.442, 7.311, 6.433], [4.674, 9.169, 10.664], [1.574, 8.473, 6.699], [0.241, 3.421, 5.691], [9.214, 2.897, 6.008], [9.103, 5.827, 12.329], [8.537, 1.519, 5.349], [8.112, 7.9, 6.015], [5.745, 7.101, 8.773], [7.882, 7.853, 7.636], [10.353, 6.924, 7.884], [10.462, 3.462, 10.374], [0.627, 10.326, 11.513], [0.167, 7.407, 9.426], [9.919, 9.264, 11.602], [9.274, 7.099, 13.356], [0.503, 6.018, 10.176], [7.291, 6.694, 8.625], [4.309, 4.074, 6.921], [8.558, 4.387, 16.759], [8.799, 0.792, 13.182], [3.362, 9.729, 8.431], [4.557, 2.524, 7.233], [8.149, 4.062, 5.624], [8.451, 0.153, 7.497], [8.473, 1.536, 8.366], [9.663, 8.414, 10.226], [3.99, 10.338, 9.761], [7.405, 5.312, 7.777], [1.492, 8.333, 9.366], [3.285, 7.091, 7.997], [7.002, 2.208, 8.435], [9.685, 7.836, 5.581], [4.497, 9.337, 12.286], [7.833, 5.438, 11.38], [7.961, 6.374, 10.043], [4.711, 3.282, 10.96], [6.455, 5.688, 12.158], [9.164, 2.737, 10.91], [2.114, 0.206, 12.008], [8.904, 1.469, 9.916], [5.226, 2.92, 13.585], [4.376, 4.826, 8.356], [4.134, 4.07, 14.107], [5.004, 0.436, 12.496], [5.032, 5.158, 14.894], [0.957, 4.526, 9.724], [0.984, 4.418, 8.112], [2.906, 0.66, 10.63], [2.245, 1.285, 13.174], [9.368, 2.627, 7.606], [9.277, 2.146, 12.4], [7.318, 6.586, 5.451], [1.026, 5.926, 5.855], [5.529, 4.662, 5.996], [1.077, 10.371, 20.029], [4.056, 6.848, 22.569], [6.543, 1.602, 24.328], [4.056, 10.347, 22.571], [6.319, 3.389, 20.215], [6.585, 6.848, 22.371], [1.338, 6.844, 22.392], [8.437, 6.802, 20.101], [6.542, 5.099, 24.325], [3.744, 1.594, 24.389], [0.56, 3.167, 18.412], [8.983, 8.596, 24.391], [1.298, 5.094, 24.348], [6.543, 8.604, 24.321], [9.312, 3.341, 22.577], [5.506, 1.518, 20.686], [6.521, 10.247, 20.16], [2.787, 1.118, 15.117], [5.565, 8.563, 20.803], [4.802, 3.107, 18.885], [7.58, 5.137, 14.638], [6.585, 10.355, 22.367], [2.595, 6.845, 23.972], [5.4, 10.689, 18.48], [1.221, 3.363, 20.328], [6.563, 4.8, 16.514], [10.43, 1.593, 22.872], [10.436, 0.131, 16.196], [7.836, 10.346, 23.956], [6.958, 8.529, 18.748], [1.339, 10.346, 22.391], [8.033, 3.222, 19.44], [10.524, 1.625, 20.646], [2.594, 3.343, 23.971], [2.928, 4.306, 20.16], [10.427, 5.092, 22.874], [2.865, 9.78, 19.155], [7.836, 6.846, 23.958], [2.594, 10.345, 23.972], [9.312, 10.344, 22.575], [0.895, 8.269, 18.343], [2.461, 6.567, 19.242], [6.587, 3.344, 22.369], [9.214, 1.806, 18.674], [9.877, 8.675, 16.176], [0.955, 2.017, 15.791], [7.835, 3.342, 23.958], [3.743, 8.595, 24.388], [5.174, 5.097, 22.852], [6.224, 6.698, 13.904], [6.529, 6.916, 20.096], [1.34, 3.339, 22.389], [4.058, 3.346, 22.573], [10.395, 6.871, 19.875], [1.766, 3.508, 16.823], [4.667, 7.226, 18.602], [5.173, 8.599, 22.85], [5.175, 1.597, 22.852], [0.608, 4.938, 16.062], [1.299, 8.596, 24.349], [8.982, 5.092, 24.389], [10.649, 5.038, 20.712], [10.428, 8.595, 22.874], [6.874, 9.803, 16.193], [10.619, 8.723, 20.738], [6.173, 5.269, 18.438], [1.299, 1.597, 24.349], [8.985, 1.592, 24.39], [3.376, 4.717, 17.354], [9.313, 6.845, 22.579], [3.742, 5.097, 24.387], [8.586, 1.308, 16.794], [2.85, 8.126, 18.106], [0.23, 0.398, 18.272], [8.24, 0.413, 19.655], [1.804, 10.09, 15.744], [5.933, 8.507, 17.166], [5.177, 8.248, 13.204], [3.969, 5.283, 18.98], [3.097, 1.767, 17.284], [8.604, 10.12, 12.05], [5.813, 2.099, 12.025], [4.866, 0.813, 15.317], [0.314, 7.153, 16.633], [9.772, 0.341, 14.318], [6.281, 2.838, 16.39], [3.964, 1.388, 18.866], [9.908, 6.431, 14.722], [10.305, 8.164, 12.736], [9.995, 6.267, 18.003], [3.072, 3.309, 15.022], [3.502, 4.76, 12.77], [5.409, 5.189, 20.714], [6.635, 1.136, 15.686], [2.536, 1.576, 20.111], [2.183, 7.245, 16.473], [9.41, 4.483, 15.087], [7.859, 7.753, 13.657], [4.162, 8.932, 16.842]]}, "run_times": ["melt and quench of 2 cells with the learned potential PET-MAD, 64 runs (171 atoms): 3,088 to 7,959 s each on 4 vCPUs (AMD EPYC, Intel Xeon).", "r²SCAN relaxation, 128 runs (171 atoms): 127 to 1,144 s each on 16 vCPUs (AMD EPYC, Intel Xeon).", "HSE06 single point, 4 runs (171 atoms): 452 to 833 s each on 16 vCPUs (AMD EPYC, Intel Xeon)."]}